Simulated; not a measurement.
{"formula": "Fe7Si", "space_group": "I4/mmm", "property": "surface energy and work function", "of": {"face": "(0 0 1)", "terminations": ["FeSi, with 2 Fe at 1.41 Å beneath it as cut", "2 Fe, with 2 Fe at 1.40 Å and 2 Fe at 2.80 Å beneath it as cut"]}, "method": {"name": "r²SCAN on a slab", "program": "dft", "known_error": "In our r²SCAN tests on four faces of Fe and Ni, work functions were 0.25 to 1.0 eV too low, and Fe's mean surface energy matched measurement; other magnets' are untested."}, "notes": ["The slab was started in the crystal's magnetic order, and no other was tried at the face.", "The surface stress is rough: in our test on one face of a metal, it went from 0.8 to 1.9 N/m with the mesh and the thickness.", "The moments are sizes, for each element's outermost atoms, however deep those lie. Each is within a sphere whose radius is about 0.4 of its atom's shortest bond, so a change in that bond at the face changes the value by that alone.", "The cut breaks 42.7 Fe–Fe (2.47 to 2.85 Å) and 30.5 Fe–Si (2.47 to 2.77 Å) bonds per nm², for the two new faces together.", "The slab's two sides differ, so its energy and stress are their means, and any pair of numbers is in the order of the terminations.", "The slab is bare and stoichiometric. A learned potential (PET-OMat) chose its cut and starting positions, from which r²SCAN relaxed it, with its middle held. A reconstruction may have been missed, and no other thickness was tried.", "The remaining notes are on the crystal's structure and ground state.", "r²SCAN puts the magnetic metals Cr, Fe and Co too low in energy beside many of their compounds, so one that has been made can seem unstable, most of all where that element is among its competing phases.", "r²SCAN can give a metal moments that are too large, or that the real one lacks, and can choose the wrong order."], "structure": {"cell": {"a": 4.049, "c": 11.242}, "sites": [["Fe", "2a", 0, 0, 0], ["Fe", "4e", 0, 0, 0.2533], ["Fe", "8g", 0, 0.5, 0.1256], ["Si", "2b", 0, 0, 0.5]], "relaxed_in": "r²SCAN", "starting_structure": "a guess, made by putting other elements into another crystal's structure, and relaxing or resizing it with learned potentials", "slab": {"atoms": 16, "thickness_A": 11.2, "surface_cell": {"a": 4.05, "b": 4.05, "gamma": 90.0}}}, "values": {"mean_surface_energy_J_per_m2": 2.2, "work_function_eV": [3.82, 3.73], "mean_tensile_surface_stress_averaged_over_directions_N_per_m": 2.0, "outer_atoms_move_out_from_slab_middle_A": [{"Fe": -0.05, "Si": -0.17}, {"Fe": 0.0}], "moment_within_spheres_of_topmost_atoms_μB": [{"Fe": 3.01}, {"Fe": 3.21}], "their_moment_within_spheres_in_the_crystal_μB": [{"Fe": 2.63}, {"Fe": 2.6}]}, "ground_state": {"method": "r²SCAN", "program": "dft", "energy_above_hull_meV_per_atom": 4, "magnetic_order": "ferromagnetic"}, "run_times": {"this_property": ["The learned potential PET-OMat, first guess at the structure, which DFT may not use (8 atoms): 9 s on 4 vCPUs (AMD EPYC).", "The learned potential PET-OMat, screening and relaxations of candidate slabs, 3 runs (at most 96 atoms): from 32 s (1 face) to 2.9 min (14 faces) on 16 vCPUs, summing to 4.2 min.", "r²SCAN relaxation in a fixed cell, 4 runs (spin-polarised, cell with vacuum): from 24 s (16 atoms, 81 k-points, 4 steps) to 3.3 min (48 atoms, 36 k-points, 5 steps) on 16 vCPUs, summing to 6.7 min.", "r²SCAN single point, 8 runs (spin-polarised): from 18 s (16 atoms, 196 k-points, cell with vacuum) to 96 s (48 atoms, 70 k-points, cell with vacuum) on 16 vCPUs, summing to 7.7 min.", "Together these used 5.0 vCPU-hours.", "These runs were for 4 cuts of its faces together."]}}